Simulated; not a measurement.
{"formula": "RbTlSiS3", "space_group": "C2/m", "property": "relaxed structure and formation energy", "method": {"name": "r²SCAN+rVV10", "program": "our DFT code"}, "notes": ["A learned potential took the relaxation's first steps, and DFT finished it. No distortion of lower symmetry was looked for, except any that an order of spins or orbitals brings, so the crystal may be unstable against one.", "The values with spin–orbit coupling rest on a further run, with no atom moved. All the others leave it out. In our tests on six compounds, our DFT code and VASP differed by 0.01 eV per atom on average in the coupling's effect on the formation energy.", "The hull is built from a list of measured and predicted phases of these elements, in the same method. Most of those were relaxed by a learned potential and then loosely by DFT, which in a few left the potential's cell as it was.", "Without spin–orbit coupling, which lowers free atoms of Tl, Pb, Bi and Po, the cohesive energy is too high.", "A label such as S1 counts that element's sites, in the structure's order.", "The formation energy is relative to bcc Rb, hcp Tl, diamond Si and orthorhombic S₈.", "Our list of phases has no other structure of this formula, so none was compared.", "The gap in r²SCAN+rVV10 is typically 20 to 30% too narrow, by our tests."], "values": {"formation_energy_eV_per_atom": -1.014, "energy_above_hull_meV_per_atom": 0, "cohesive_energy_eV_per_atom": 3.89, "band_gap_eV": 2.68, "gap_is_direct": false, "least_direct_gap_eV": 3.04, "density_g_per_cm3": 4.14, "volume_Å3_per_atom": 27.7, "magnetic_order": "none", "formation_energy_with_spin_orbit_eV_per_atom": -0.99, "band_gap_with_spin_orbit_eV": 2.61, "least_direct_gap_with_spin_orbit_eV": 2.85, "dimensions_of_bonding": 3, "is_polar": false, "nearest_neighbours_Å": {"Si–S": 2.08, "Tl–S": 2.94, "Rb–S": 3.33}, "neighbours": {"Rb": "7 S at 3.33 to 3.61 Å [2 more S at 4.17 Å]", "Tl": "5 S at 2.94 to 3.36 Å [2 more S at 3.56 Å]", "Si": "4 S (1 at 2.08, 1 at 2.09 and 2 at 2.19 Å) [SiS₄ tetrahedron, angles 95 to 114°]", "S1": "2 Si at 2.19 Å (85° apart) and 2 Rb at 3.61 Å", "S2": "1 Si at 2.08 Å, 3 Tl (1 at 3.06 and 2 at 3.36 Å) and 2 Rb at 3.33 and 3.40 Å", "S3": "1 Si at 2.09 Å, 2 Tl at 2.94 and 3.31 Å and 3 Rb (1 at 3.36 and 2 at 3.41 Å)"}, "shortest_distances_of_other_pairs_Å": {"Si–Si": 2.95, "Tl–Si": 3.58, "Rb–Tl": 3.99}, "lowest_mixture_of_other_formulas": [{"formula": "Rb2Si2S5", "space_group": "C2/c", "share_of_atoms": 0.375, "formation_energy_eV_per_atom": -1.181, "structure_is_by_analogy": true}, {"formula": "Tl4SiS4", "space_group": "Cc", "share_of_atoms": 0.375, "formation_energy_eV_per_atom": -0.626, "structure_is_from": "the Materials Project"}, {"formula": "Rb2SiS3", "space_group": "C2/m", "share_of_atoms": 0.25, "formation_energy_eV_per_atom": -1.32, "structure_is_from": "the Materials Project"}], "energy_above_that_mixture_meV_per_atom": -7}, "structure": {"cell": {"a": 12.859, "b": 6.722, "c": 9.374, "beta": 124.88}, "sites": [["Rb", "4i", 0.2045, 0, 0.8216], ["Tl", "4i", 0.3998, 0, 0.6099], ["Si", "4i", 0.1134, 0, 0.1813], ["S", "4g", 0, 0.24, 0], ["S", "4i", 0.1102, 0, 0.4008], ["S", "4i", 0.2957, 0, 0.237]], "relaxed_in": "r²SCAN+rVV10", "before_relaxation": {"source": "a calculated one from the Open Quantum Materials Database", "space_group": "P-1", "cell": {"a": 6.841, "b": 7.268, "c": 8.602, "alpha": 87.21, "beta": 66.93, "gamma": 64.79}, "sites": [["Rb", "2i", 0.1049, 0.0781, 0.185], ["Tl", "2i", 0.2958, 0.3092, 0.599], ["Si", "2i", 0.439, 0.4508, 0.1771], ["S", "2i", 0.2434, 0.6712, 0.3969], ["S", "2i", 0.253, 0.5143, 0.0083], ["S", "2i", 0.4551, 0.8533, 0.77]]}}, "notes_on_the_results": {"notes": ["The crystal's relaxation began in space group P-1 with 12 atoms in the primitive cell, and ended within 0.03 Å of the higher symmetry of space group C2/m.", "Through its 5 S, Tl shares edges with 3 Tl and 1 Si, and corners with 2 Tl (Tl–S–Tl 176°) and 3 Si. Through its 4 S, Si shares edges with 1 Tl and 1 Si, and corners with 3 Tl. That count leaves out Rb.", "No moments survive from a start with parallel spins.", "The band gap is indirect, from the zone-boundary point k = (0.5, 0.5, 0) to the zone-boundary point k = (0, 0, 0.5). The least direct gap lies at the zone-boundary point k = (0.5, 0.5, 0). Here k is in the reciprocal axes of the conventional cell."], "on_the_method": {"known_error": "On compounds with a large volume per atom in our tests, it missed measured formation enthalpies by 0.06 eV per atom and volumes by 1.7% on average. Its competing phases and elements may have used any of our builds. Put on one zero, their energies agreed within 0.13 meV per atom in nine of ten, but about one magnetic run in fifty ended in another state."}}, "run_times": {"relaxation_and_ground_state": ["The learned potential PET-MAD, first guess at the structure, which DFT may not use (12 atoms): 11 s on 4 vCPUs (AMD EPYC).", "Our DFT code, r²SCAN+rVV10 single point (12 atoms, 36 k-points, spin-polarised): 15 s on 16 vCPUs (Intel Xeon).", "Our DFT code, r²SCAN+rVV10 single point (12 atoms, 3×3×3 k-mesh): 16 s on 4 vCPUs (Intel Xeon).", "Our DFT code, r²SCAN+rVV10 relaxation, 2 runs (12 atoms): 15 s (120 k-points, 2 steps) and 18 s (36 k-points, 10 steps) on 16 vCPUs (Intel Xeon).", "Our DFT code, r²SCAN+rVV10 single point with band energies, 2 runs (12 atoms, 40 k-points): 11 s (bands at 53 k-points) and 29 s (bands at 124 k-points) on 16 vCPUs (Intel Xeon).", "Our DFT code, r²SCAN+rVV10+SOC single point with band energies (12 atoms, 3×3×3 k-mesh, bands at 14 k-points): 15 s on 16 vCPUs (Intel Xeon).", "Together these used 29 vCPU-minutes."]}}